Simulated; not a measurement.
{"formula": "AgZnGaS3", "space_group": "Cm", "property": "point defect", "of": {"defect": "Ag on Zn's site"}, "method": {"name": "r²SCAN supercell at one k-point, searched from several starting structures in PBEsol, corrected for its size, and set against HSE06's band edges", "program": "VASP 6.6.1, with our DFT code for the band edges and the permittivity, and pydefect 0.10.1 for the correction"}, "notes": ["Charges from +1 to −3 were calculated, in a supercell of 48 atoms whose images lie 9.5 Å apart. There, at one mean-value k-point, away from Γ, VASP relaxed 15 defect structures with PBEsol, and then, with r²SCAN, the best at each charge that the defect held. A relaxation stops, often at its first step in the second functional, once it is predicted to gain under 4 meV more in the first or 8 meV in the second, and that gain is counted. One that runs out of steps may have up to 50 meV left. The size correction (after Kumagai and Oba) uses a static permittivity of 8.6 to 9.4 by axis.", "Where Ag has a partly filled d or f shell, its levels are less sure, since r²SCAN misplaces such a shell.", "The remaining notes are on the crystal's structure and ground state.", "r²SCAN puts Cu's and Ag's filled d levels too high, so such a compound's gap is typically 0.6 to 1.1 eV too narrow, and can close."], "caution": "Some of these results are doubtful; see the notes after them.", "values": {"host_band_gap_eV": 1.93, "stable_charges": [0, -1], "transition_levels": [{"charges": "0/-1", "above_valence_band_eV": 0.53, "below_conduction_band_eV": 1.41}], "formation_energy_with_fermi_level_at_valence_band_top_eV": {"+1": 1.37, "0": 0.49, "-1": 1.02}, "formation_energy_with_fermi_level_in_mid_gap_eV": 0.05, "growth_for_these_energies": {"favours_the_defect": "most", "chemical_potentials_from_elements_at_0_K_eV": {"Ag": -0.17, "Zn": -1.93}, "in_equilibrium_with": ["the phases into which the crystal would decompose, in its place", "solid ZnS from the Materials Project", "solid AgS₂ (structure by analogy)", "solid Ag₂S from the Materials Project"]}, "opposite_growth": {"chemical_potentials_from_elements_at_0_K_eV": {"Ag": 0.0, "Zn": -1.17}, "in_equilibrium_with": ["the phases into which the crystal would decompose, in its place", "elemental Ag", "solid AgGaS₂ from the Materials Project", "solid ZnGa₂S₄ from the Materials Project"], "adds_to_formation_energy_eV": 0.59}, "unpaired_electrons": {"0": 1, "-1": 0}}, "structure": {"cell": {"a": 12.933, "b": 3.798, "c": 5.666, "beta": 115.86}, "sites": [["Ag", "2a", 0, 0, 0], ["Zn", "2a", 0.3326, 0, 0.3155], ["Ga", "2a", 0.6638, 0, 0.6643], ["S", "2a", 0.1777, 0, 0.4378], ["S", "2a", 0.4986, 0, 0.6981], ["S", "2a", 0.8182, 0, 0.0662]], "relaxed_in": "r²SCAN", "starting_structure": "a calculated one, made by putting other elements into a structure from the Materials Project or the Crystallography Open Database and relaxing it with the learned potential PET-OMat"}, "ground_state": {"method": "r²SCAN", "program": "our DFT code", "energy_above_hull_meV_per_atom": 22, "magnetic_order": "none"}, "notes_on_the_results": {"notes": ["Aligned by the mean electrostatic potential, HSE06's valence-band top lies 0.47 eV below r²SCAN's, and its conduction-band bottom 0.21 eV above r²SCAN's, whose gap is 1.25 eV with the supercell's settings. Unless it is said below, a deep level stays put while those edges move, so its depth changes by that edge's shift.", "At a charge of −1, it has 4 S at 2.47 to 2.53 Å, where Zn had 4 S at 2.29 to 2.39 Å. At a charge of 0, with one unpaired electron and 62% of the atoms' spin on three S and three Ag, it has 4 S at 2.43 to 2.57 Å, where Zn had 4 S at 2.29 to 2.39 Å.", "These energies put the crystal 22 meV per atom above its competing phases of other formulas, which is within the functional's error, so it is taken as level with them, which narrows the chemical potentials' range or fixes them.", "The following capture's numbers are only for information, and aren't settled, since its level may in truth be shallow. At a charge of 0 the defect can capture an electron from the conduction-band bottom, which frees 1.41 eV. The atoms then move, by 1.7 amu^½ Å in mass-weighted distance, and give 0.14 eV to phonons, so the emission peaks at 1.26 eV. Of that relaxation, 0.09 eV is the correction for the cell's size, mostly for the ions' polarisation beyond it. The motion and its forces are only those within the cell. They relax too little within the cell for the phonons' energy to be told from noise, but by a classical estimate the band is 0.20 eV wide at half its height at 300 K. As it came, that energy is 36 meV, for a Huang–Rhys factor of 4.0, which is only for information. The two states' parabolas cross 2.8 eV up, which is the classical barrier to capture without light. Any error in HSE06's gap passes into these energies.", "These further numbers aren't settled. At a charge of 0 the search for a trapped hole found one that is bound by 0.48 eV, but only 20% of it lies on its leading atom. The distortion that traps the hole costs 0.17 eV, so that its light would peak at 1.28 eV.", "With the Fermi level less than 0.91 eV below the conduction-band bottom its energy is below zero, so it would form until it had pushed the Fermi level back.", "At a charge of +1, where it isn't stable, the last carriers may be the band's own, which only so small a cell holds near the defect. The depth of the level (0/−1) is nearly all the valence-band top's move to HSE06's and the size correction, so it may in truth be shallow. Only the nearest neighbours are listed, so longer bonds may be left out."], "on_the_method": {"known_error": "This sort of defect wasn't checked systematically, but donors' levels deeper than 0.1 eV were 0.4 eV from measured ones on average, and anion vacancies' 0.6 eV; formation energies were 0.5 eV off for Schottky and Frenkel pairs, nearly all in halides, and a like calculation of neutral oxygen vacancies was 0.8 eV off."}}, "run_times": {"this_property": ["Our DFT code, r²SCAN single point (6 atoms, 64 k-points): 4 s on 4 vCPUs (AMD EPYC 9R45).", "Our DFT code, HSE06 single point with band energies (6 atoms, 135 k-points, bands at 1 k-point): 69 s on 16 vCPUs (Intel Xeon).", "Our DFT code, r²SCAN single point with band energies (6 atoms, 135 k-points, bands at 4 k-points): 13 s on 4 vCPUs (Intel Xeon).", "Our DFT code, r²SCAN DFPT Γ-point phonons, permittivity and Born charges with their ground state (6 atoms, 200 k-points, 1,372-point k-mesh for the density and further k-points of its own for the field's response): 49 s on 16 vCPUs (AMD EPYC).", "pydefect, finite-size charge corrections, 24 runs: 2 s each on 4 vCPUs, summing to 48 s.", "Its runs, timed or not, include those on the perfect crystal, and any on an element, but not those behind its hull of competing phases."]}}